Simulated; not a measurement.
{"formula": "BaMoO4", "space_group": "I4_1/a", "property": "the electronic and static permittivities, Born charges and optical vibrations at Γ", "method": {"name": "the dielectric response, starting from the crystal as relaxed in revPBE+D3", "program": "our DFT code", "run_in": "revPBE+D3", "as_run": ["Our DFT code calculated the response to a field and the vibrations at Γ by perturbation theory in revPBE+D3, for the relaxed crystal."], "by_quantity": ["birefringence: revPBE+D3, of the electrons alone, at long wavelengths; in size", "refractive index: revPBE+D3, of the electrons alone, at long wavelengths"], "in_general": "Perturbation theory gives the electronic permittivity and, except in most magnets, the Born charges. Where it can't take the ground state's functional, another stands in. Harmonic vibrations give the ions' part. Against measurements, r²SCAN's electronic permittivity was typically 5% off (HSE06's 2%), at worst 31% high or 66% low, and the top frequency 3%. Across 120 crystals, r²SCAN's static permittivity was typically 4% off below 20, and 21% above. Our DFT code gives the electrons' response and force constants. A repeat uses VASP. Our own scripts take slopes where runs give only forces or Berry phases, impose symmetry and sum rules, find the modes, and apply Gonze and Lee's formulas."}, "notes": ["Our DFT code calculated the response to a field and the vibrations at Γ by perturbation theory in revPBE+D3, for the relaxed crystal."], "values": {"electronic_permittivity": 3.5, "static_permittivity": 10.3, "refractive_index": 1.871, "birefringence": 0.008, "lowest_optical_vibration_at_Γ_in_cm⁻¹": 77, "highest_vibration_at_Γ_without_the_longitudinal_shift_in_cm⁻¹": 880, "highest_vibration_at_Γ_with_the_longitudinal_shift_in_cm⁻¹": 886}, "structure": {"origin_choice": 2, "cell": {"a": 5.634, "c": 12.838}, "sites": [["Ba", "4a", 0, 0.25, 0.125], ["Mo", "4b", 0, 0.25, 0.625], ["O", "16f", 0.1202, 0.0164, 0.7024]], "relaxed_in": "revPBE+D3", "starting_structure": "a measured one from the Crystallography Open Database"}, "notes_on_the_results": {"notes": ["Electronic permittivity ε∞, with the ions held: 3.51 in the plane of a and b and 3.48 along c, with a mean of 3.50. Well below the gap and above the vibrations, the mean gives a refractive index of 1.871, and the birefringence is 0.008, with the lower index for a field along c.", "Born charges in e, as means over directions: Ba +3.11, Mo +3.88, O −1.75 (principal values −3.30, −1.12 and −0.83).", "Static permittivity, with the ions free and the cell held: 11.1 in the plane of a and b and 8.80 along c, with a mean of 10.3. Of the 6.84 that the ions add to the mean, 3.08 comes from the vibration at 96 cm⁻¹ (kinetic energy 60% O and 30% Ba), 1.27 from that at 117 cm⁻¹ (53% Ba, 31% Mo and 15% O) and 1.22 from that at 135 cm⁻¹ (59% O, 24% Ba and 18% Mo). The polar vibrations' mean frequency, weighted by what each adds and taken over inverse squares, is 117 cm⁻¹.", "Optical vibrations at Γ, without the longitudinal shift, run from 77 to 880 cm⁻¹, and number 33. The lowest one's kinetic energy is 74% Ba, 14% O and 12% Mo, and the highest one's 100% O. With the field that a long polar wave brings, the highest frequency in any direction is 886 cm⁻¹, and that vibration's kinetic energy is 79% O and 20% Mo."]}, "run_times": {"this_calculation": ["Our DFT code, revPBE+D3 DFPT Γ-point phonons, permittivity and Born charges with their ground state (12 atoms, 4×4×4 k-mesh): 57 s on 16 vCPUs (Intel Xeon)."]}}